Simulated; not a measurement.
{"formula": "Ag3(PF6)F2", "space_group": "C222", "property": "Seebeck coefficient against doping and temperature", "of": {"carriers": "electrons"}, "method": {"name": "Boltzmann equation at a constant relaxation time, on HSE06's bands with spin–orbit coupling, as our own script fitted them to its levels and r²SCAN's", "program": "The DFT code and BoltzTraP2 26.3.1", "known_error": "In our only tests with gaps over 1 eV in r²SCAN, on three oxides and TiCoSb, whose gaps reach 2.2 eV, it fell short of all 14 measured coefficients, typically by a third. Our checks add no k-points between the lines that a note describes, so a value can occasionally be off by several times what they show, above all where many bands cross near an edge, as in a supercell."}, "notes": ["Each mass is that of one parabolic band with as many electrons and the same conductivity or Seebeck coefficient.", "The values without an axis are for grains of all orientations side by side.", "While one sign of carrier conducts, the coefficient depends on how the relaxation time changes with energy, and not on its length. The second set of values has scattering in proportion to the density of states, which in doped crystals missed measurements by more, nearly always falling short, and sometimes had the wrong sign.", "The highest power factor is sought among the dopings of 10¹⁷ to 10²¹ per cm³ that give the coefficient the carriers' own sign, and leave the Fermi level within 0.5 eV of the gap.", "Doping only moves the Fermi level in the static crystal's bands, which is crude at 10²¹ per cm³. Phonon drag and polarons are left out, and whether the crystal can be so doped or so heated isn't calculated.", "The remaining notes are on the crystal's structure and ground state.", "r²SCAN+rVV10 puts Cu's and Ag's filled d levels too high, so such a compound's gap is typically 1 to 2 eV too narrow, and can close."], "caution": "The crystal's structure or ground state is in some doubt; see the notes after the results.", "values": {"net_doping_per_cm3": [1e+18, 1e+19, 1e+20, 1e+21], "seebeck_coefficient_microvolt_per_K": {"300 K": [-458, -264, -100, -22], "600 K": [-549, -353, -168, -43], "900 K": [-603, -405, -214, -63]}, "seebeck_coefficient_with_scattering_by_density_of_states_microvolt_per_K": {"300 K": [-412, -220, -66, -20], "600 K": [-499, -302, -123, -38], "900 K": [-552, -355, -169, -53]}, "seebeck_coefficient_by_axis_microvolt_per_K": {"a": {"300 K": [-460, -266, -103, -25], "600 K": [-556, -359, -176, -48], "900 K": [-613, -415, -225, -69]}, "b": {"300 K": [-459, -265, -102, -23], "600 K": [-554, -357, -174, -46], "900 K": [-610, -412, -222, -66]}, "c": {"300 K": [-453, -258, -91, 1], "600 K": [-531, -334, -145, -1], "900 K": [-570, -372, -177, -9]}}, "conductivity_over_relaxation_time_1e18_per_ohm_m_s": {"300 K": [0.037, 0.37, 3.6, 28], "600 K": [0.036, 0.36, 3.5, 28], "900 K": [0.034, 0.34, 3.3, 28]}, "conductivity_over_relaxation_time_by_axis_1e18_per_ohm_m_s": {"a": {"300 K": [0.035, 0.35, 3.5, 33], "600 K": [0.035, 0.35, 3.4, 33], "900 K": [0.034, 0.34, 3.4, 33]}, "b": {"300 K": [0.049, 0.49, 4.8, 44], "600 K": [0.048, 0.48, 4.7, 43], "900 K": [0.047, 0.47, 4.6, 43]}, "c": {"300 K": [0.028, 0.28, 2.5, 7.6], "600 K": [0.024, 0.24, 2.2, 7.5], "900 K": [0.021, 0.21, 1.9, 7.3]}}, "fermi_level_above_the_conduction_band_bottom_eV": {"300 K": [-0.07, -0.01, 0.09, 0.42], "600 K": [-0.2, -0.08, 0.07, 0.42], "900 K": [-0.35, -0.17, 0.03, 0.41]}, "conductivity_mass_in_electron_masses": {"300 K": [0.76, 0.76, 0.78, 1.0], "600 K": [0.79, 0.79, 0.81, 1.0], "900 K": [0.83, 0.83, 0.85, 1.0]}, "seebeck_mass_in_electron_masses": {"300 K": [0.76, 0.76, 0.77, 0.72], "600 K": [0.77, 0.77, 0.78, 0.72], "900 K": [0.78, 0.78, 0.78, 0.71]}, "highest_power_factor_over_relaxation_time_1e10_W_per_m_K2_s": {"300 K": 3.7, "600 K": 10, "900 K": 17}, "doping_at_that_power_factor_per_cm3": {"300 K": 6e+19, "600 K": 2e+20, "900 K": 2e+20}, "seebeck_coefficient_at_that_power_factor_microvolt_per_K": {"300 K": -129, "600 K": -137, "900 K": -149}, "gap_of_these_bands_eV": 3.16}, "structure": {"cell": {"a": 5.476, "b": 7.433, "c": 8.818}, "sites": [["Ag", "2a", 0, 0, 0], ["Ag", "4k", 0.25, 0.25, 0.7929], ["P", "2d", 0, 0, 0.5], ["F", "4g", 0, 0.2865, 0], ["F", "4h", 0, 0.2149, 0.5], ["F", "8l", 0.2099, -0.0032, 0.6307]], "relaxed_in": "r²SCAN+rVV10", "starting_structure": "a calculated one from the Alexandria database"}, "ground_state": {"method": "r²SCAN+rVV10", "program": "dft", "energy_above_hull_meV_per_atom": 115, "magnetic_order": "none"}, "notes_on_the_results": {"notes": ["The bands are r²SCAN's, corrected by a fit to HSE06's own levels at 42 k-points. Near the edges the fit misses a point that is left out of it by about 5 meV, on average.", "The bands have a gap of 3.16 eV, against a gap of 1.81 eV in r²SCAN with spin–orbit coupling.", "Within 0.3 eV of their bottom, the conduction bands have minima at Γ (one valley).", "The sums count the calculated bands' states within 1.2 eV of the band edges, with BoltzTraP2's limit on the Fermi function's argument (fd._FD_XMAX) set to 60. For the second set, our script finds the mean squared velocity at each energy in bins of 0.005 meV, on up to eight randomly shifted k-meshes.", "BoltzTraP2 interpolated the bands from 314 k-points that symmetry leaves distinct, and misses further points near the edges by about 1 meV. The crystal's lattice planes lie up to 8.8 Å apart, so each k-point near a band edge was put on a line of 16 across the zone, at right angles to those planes. As a check, the sums were repeated with lines of half as many, and with a Fourier series that is smoother from one line to the next, each time with other random shifts. That changes the given tables of Seebeck coefficients and conductivities by 1% or less, with a coefficient's size taken as at least 86 μV/K and at most 500.", "The remaining notes are on the crystal's structure and ground state.", "The crystal's relaxation moved far from the starting structure.", "The crystal's strongest bonds, judged by their lengths, formed layers before its relaxation, and now form a three-dimensional network."]}, "run_times": {"this_property": ["r²SCAN single point, 2 runs (12 atoms): 12 s (48 k-points) and 30 s (256 k-points) on 4 vCPUs (AMD EPYC).", "r²SCAN single point with band energies, 2 runs (12 atoms, 48 k-points): 13 s (bands at 18 k-points) and 24 s (bands at 80 k-points) on 4 vCPUs (AMD EPYC).", "r²SCAN+SOC single point with band energies, 4 runs (12 atoms, 48 k-points): from 10 s (bands at 35 k-points) to 32 s (bands at 55 k-points) on 16 vCPUs, summing to 80 s.", "r²SCAN+SOC single point with band energies, 2 runs (12 atoms, 48 k-points): 49 s (bands at 5 k-points) and 51 s (bands at 4 k-points) on 4 vCPUs (Intel Xeon).", "Gaussian-process model of a hybrid's correction to the bands, 3 runs: 1 to 2 s each on 4 vCPUs (AMD EPYC), summing to 5 s.", "HSE06+SOC single point with band energies, 2 runs (12 atoms, 18 k-points, light settings): 59 s (bands at 19 k-points) and 2.5 min (bands at 15 k-points) on 16 vCPUs.", "r²SCAN+SOC single point with band energies, 2 runs (12 atoms, 48 k-points, bands at 106 k-points): 56 to 66 s each on 16 vCPUs (Intel Xeon).", "BoltzTraP2, band interpolation and Boltzmann transport, 3 runs (12 atoms, 14 bands): from 22 s (314 irreducible k-points) to 28 s (179 irreducible k-points) on 4 vCPUs (AMD EPYC), summing to 77 s.", "BoltzTraP2, band interpolation and search for valleys (12 atoms, 14 bands, 108 irreducible k-points): 3 s on 4 vCPUs (AMD EPYC).", "Together these used 2.1 vCPU-hours."]}}